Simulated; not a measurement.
{"formula": "Fr2PdSe2", "space_group": "Immm", "property": "band gap", "method": {"name": "HSE06, without phonons or spin–orbit coupling, but for the values that name the coupling", "program": "dft", "known_error": "In our tests on nine compounds of Pd, Pt or Ir without moments, none an oxide, fluoride or chloride, HSE06 missed the measured gap by 0.3 eV on average, either way."}, "notes": ["HSE06's band edges were sought on its k-mesh, at points where the ground state's bands lie at or near their edges, and where its own levels pointed to a narrower gap. So a place that symmetry doesn't fix is usually taken from those bands, and is only rough.", "The change that spin–orbit coupling makes to the gap is from HSE06 made self-consistent with it.", "Coordinates of k are in the reciprocal axes of the conventional cell.", "The remaining notes are on the crystal's structure and ground state.", "Nearly all the compounds of Fr from which the hull is built are copies of like elements' compounds, so a missing competing phase is likelier than usual."], "values": {"band_gap_eV": 1.76, "gap_type": "indirect", "valence_top_at": "Γ", "conduction_bottom_at": "near k = (0.28, 0.51, 0.02)", "least_direct_gap_eV": 2.38, "least_direct_gap_at": "zone-boundary point k = (0.5, 0.5, 0.5)", "band_gap_with_spin_orbit_eV": 1.73, "least_direct_gap_with_spin_orbit_eV": 2.33}, "structure": {"cell": {"a": 3.876, "b": 7.852, "c": 10.862}, "sites": [["Fr", "4i", 0, 0, 0.3067], ["Pd", "2b", 0, 0.5, 0.5], ["Se", "4g", 0, 0.204, 0]], "relaxed_in": "r²SCAN+rVV10", "starting_structure": "a guess, made by putting other elements into another crystal's structure, with its cell estimated from like compounds, by learned potentials and a fit to DFT's volumes"}, "ground_state": {"method": "r²SCAN+rVV10", "program": "dft", "energy_above_hull_meV_per_atom": 0, "band_gap_eV": 0.99, "band_gap_with_spin_orbit_eV": 0.97, "magnetic_order": "none"}, "run_times": {"this_property": ["HSE06 single point with band energies, 2 runs (5 atoms): 12 s (45 k-points, bands at 2 k-points) and 28 s (128 k-points, bands at 3 k-points) on 16 vCPUs (Intel Xeon).", "HSE06+SOC single point with band energies (5 atoms, 45 k-points, bands at 2 k-points): 8.0 min on 32 vCPUs (Intel Xeon).", "Together these used 4.4 vCPU-hours."]}}